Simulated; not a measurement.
{"subject": "Segregation of P in place of Sc to the coincidence interface of Al3Sc(111) with Si-terminated 3C-SiC(111)", "series": ["Guests in place of Sc at the coincidence interface of Al3Sc(111) with Si-terminated 3C-SiC(111), in which the guest changes", "P in place of Sc at the interfaces of Al3Sc (L12), in which the other material or the faces that meet changes"], "method": "Plane-wave PAW r²SCAN, at a cutoff of 390 eV, with no spin–orbit coupling, zero-point energy or entropy. The periodic cell has 200 sites and one guest for every 1.16 nm² of the interface, 11.6 Å from its images. Its size is fixed, and its second interface, whose atoms are held, is 14.0 Å away across the Al3Sc. The learned potential PET-MAD proposed forms at the interface from 32 starts. r²SCAN relaxed 4 of those forms, mostly the likeliest to be lowest. The perfect crystal, in a cell of 108 sites, was searched likewise. Throughout, the perfect crystal included, the guest replaces one Sc atom. It may prefer another sort of site, which isn't compared here. A guest beside a vacancy wasn't tried, and a large one may lie lower there. Nor was it tried on the sites of the SiC or inside that, where it may lie lower. Relaxations ran to 0.015 eV/Å, looser than the program's default, on 4 k-points with a Gaussian smearing of 0.25 eV. Each energy is a single point on 20 k-points, at a smearing of 0.15 eV, with a search for lower electronic states, extrapolated to no smearing. In those the program solves a few k-points and interpolates to the rest, which isn't its default, and the search's trials take a coarser mesh. The other cells' meshes are about as dense. The other methods are such single points on r²SCAN's lowest structures, scaled to their own volume of Al3Sc: PBEsol (390 eV, lengths × 0.9961) and RPBE (390 eV, lengths × 1.0128). Neighbours are an element's atoms up to 1.25 times as far as its nearest. A Bader charge is left out where the program warned that the basins are ill-defined. A segregation energy is a form's energy less that of the guest's lowest form in the perfect crystal, so a negative one means that the interface binds it. Whether the guest would dissolve or precipitate isn't tested.", "known_errors": "In our tests on 6 cases at interfaces, twice the area moved the lowest segregation energy by 0.04 eV on average (8% of the mean size, and at most 0.11 eV), and the change in the work of separation by 0.07 eV on average (8% of the mean size, and at most 0.18 eV). Harder searches on other potentials found a form over 0.05 eV lower, in the bulk or at the interface, in none of 20 random cases, and on the faces in 4 of 20. None of those tests had a compound wire or SiO2. ", "lab_check": "Too few measurements could be compared to pass or fail our segregation energies at interfaces. Against the only one, a loosely measured enthalpy at Al's interface with Al₂O₃, r²SCAN bound the guest too weakly, by 57% of the measured size.", "clean_interface": {"method": "r²SCAN", "surface_cells_of_wire_and_partner": [4, 13], "angle_between_their_shortest_lattice_vectors_deg": 13.9, "wire_strain_percent": 0, "partner_principal_strains_percent": [4.1, 4.1], "wire_thickness_A": 14.0, "partner_thickness_A": 10.4, "wire_atoms_in_a_full_layer": 16, "wire_atoms_added_at_the_interface": 0, "wires_outer_layers": [{"atoms": 16, "spacing_from_the_partners_first_layer_A": 2.46}], "pairs_across_the_interface": {"Al-C": {"shortest_A": 3.12}, "Al-Si": {"shortest_A": 2.53, "within_2.78_A": {"pairs_per_nm2": 7.8, "mean_A": 2.61}}, "Sc-C": {"shortest_A": 3.06}, "Sc-Si": {"shortest_A": 2.69, "within_3.37_A": {"pairs_per_nm2": 6.1, "mean_A": 2.88}}}, "work_of_separation_J_m2": 2.43, "work_of_parting_one_layer_within_the_wire_J_m2": 2.27, "found_by": "learned potentials' searches over translations and the number of the wire's formula units, with the lowest forms relaxed in r²SCAN. The orientation and termination were chosen, and the interface was kept sharp."}, "in_the_perfect_crystal": [{"form": "in place of Sc", "r²SCAN": {"site_without_the_guest": {"neighbours": "12 Al at a mean 2.89 Å", "Voronoi_volume_A3": 17.1}, "guest_off_that_site_A": 1.06, "guest_to_neighbours_A": {"Al": [2.38, 2.38, 2.38, 2.38], "Sc": [2.99]}, "guest_Voronoi_volume_A3": 16.3, "largest_move_of_the_host_A": 0.13, "guest_Bader_charge_e": -2.54, "guest_Hirshfeld_moment_muB": 0.0}, "PBEsol": {"guest_Hirshfeld_moment_muB": 0.0}, "RPBE": {"guest_Hirshfeld_moment_muB": 0.0}}], "at_the_interface": [{"form": "in place of Sc, 0.9 Å from the plane (the tightest site)", "such_places_per_nm2": 0.86, "r²SCAN": {"site_without_the_guest": {"neighbours": "1 Si at a mean 2.69 Å and 9 Al at a mean 2.83 Å", "Voronoi_volume_A3": 17.0}, "guest_off_that_site_A": 0.63, "guest_to_neighbours_A": {"Si": [2.22], "Al": [2.57, 2.57, 2.58, 2.99, 3.0, 3.01, 3.18, 3.18, 3.18]}, "guest_Voronoi_volume_A3": 16.5, "largest_move_of_the_host_A": 0.29, "guest_Bader_charge_e": -1.91, "guest_Hirshfeld_moment_muB": 0.0, "segregation_energy_eV": -2.11}, "PBEsol": {"guest_Hirshfeld_moment_muB": 0.0}, "RPBE": {"guest_Hirshfeld_moment_muB": 0.0}}, {"form": "in place of Sc, 0.8 Å from the plane (the roomiest site)", "such_places_per_nm2": 2.59, "r²SCAN": {"site_without_the_guest": {"neighbours": "9 Al at a mean 2.91 Å, 3 Si at a mean 3.14 Å and 1 C at a mean 3.06 Å", "Voronoi_volume_A3": 17.9}, "guest_off_that_site_A": 1.16, "guest_to_neighbours_A": {"Si": [2.21], "Al": [2.31, 2.41, 2.62]}, "guest_Voronoi_volume_A3": 17.3, "largest_move_of_the_host_A": 0.47, "guest_Bader_charge_e": -2.15, "guest_Hirshfeld_moment_muB": 0.0, "segregation_energy_eV": -1.39}}, {"form": "in place of Sc, 2.9 Å from the plane", "such_places_per_nm2": 2.59, "r²SCAN": {"site_without_the_guest": {"neighbours": "12 Al at a mean 2.90 Å", "Voronoi_volume_A3": 17.3}, "guest_off_that_site_A": 1.12, "guest_to_neighbours_A": {"Al": [2.38, 2.42, 2.42, 2.44, 2.85], "Sc": [2.77]}, "guest_Voronoi_volume_A3": 16.4, "largest_move_of_the_host_A": 0.29, "guest_Bader_charge_e": -2.46, "guest_Hirshfeld_moment_muB": 0.0, "segregation_energy_eV": -0.53}}, {"form": "in place of Sc, 2.8 Å from the plane", "such_places_per_nm2": 0.86, "r²SCAN": {"site_without_the_guest": {"neighbours": "12 Al at a mean 2.90 Å", "Voronoi_volume_A3": 17.2}, "guest_off_that_site_A": 1.08, "guest_to_neighbours_A": {"Al": [2.38, 2.41, 2.45, 2.48, 2.74, 2.9], "Sc": [3.01]}, "guest_Voronoi_volume_A3": 16.5, "largest_move_of_the_host_A": 0.35, "guest_Bader_charge_e": -2.48, "guest_Hirshfeld_moment_muB": 0.0, "segregation_energy_eV": -0.16}}], "lowest_form": {"segregation_energy_eV": {"r²SCAN": -2.11, "PBEsol": -1.99, "RPBE": -1.8}, "agreement": "The methods agree on the sign. In r²SCAN, PBEsol and RPBE the interface binds the guest. They span 0.31 eV, or 15% of the largest."}, "cohesion": {"method": "The cell is parted between its two materials by 13 Å of vacuum, with a dipole correction, and relaxed. The change in the work of separation is the guest's energy on the faces less that in its lowest form at the interface (Rice and Wang's measure), so a positive one strengthens it and a negative one embrittles it. This is ideal brittle parting, with no plasticity, and it matters only as far as the guest gathers there. r²SCAN relaxed 5 forms on the faces, all but one from the potential. The two materials stay joined at the cell's second interface.", "lab_check": "This sort missed its lab check, of the sign of a guest's effect on adhesion. With the guest in the lowest form that counted on either face, r²SCAN (in some cases r²SCAN+rVV10) had the right sign in 12 of 13 cases where it lowers a measured adhesion, and in 6 of 11 where it raises one (3 of 11 before we found values on oxides' faces unsound, and stopped counting them). With the guest kept on the wire's face those were 9 of 13 and 9 of 11. Most of the measurements are loose, and a bare face can be far more reactive than a real one.", "doubts": ["Some of these results are doubtful; see the notes after them."], "with_the_guest_on_the_face_of_the_wire": {"form": "0.8 Å beyond the outermost plane of the face of Al3Sc, with one Sc site left empty 3.7 Å away", "r²SCAN": {"site_without_the_guest": {"neighbours": "9 Al at a mean 2.88 Å"}, "guest_off_that_site_A": 3.67, "guest_to_neighbours_A": {"Al": [2.34, 2.35, 2.35], "Sc": [3.19, 3.31, 3.32]}, "largest_move_of_the_host_A": 0.65, "guest_Hirshfeld_moment_muB": 0.0, "change_in_work_function_eV": -0.08, "segregation_energy_eV": -2.08}, "PBEsol": {"guest_Hirshfeld_moment_muB": 0.0}, "RPBE": {"guest_Hirshfeld_moment_muB": 0.0}, "change_in_work_of_separation_eV_per_guest": {"r²SCAN": 0.03, "PBEsol": 0.46, "RPBE": 0.17}, "at_this_coverage": {"r²SCAN": {"J_m2": 0.0, "percent_of_the_clean_work": 0.2}}, "agreement": "In PBEsol and RPBE it raises the work of this parting, which isn't the easiest. In r²SCAN the value is within 0.05 eV of zero. They span 0.43 eV, or 93% of the largest."}, "with_the_guest_on_the_face_of_the_other_material": {"form": "1.7 Å beyond the outermost plane of the face of SiC, with one Sc site left empty on the other face", "r²SCAN": {"site_without_the_guest": {"neighbours": "9 Al at a mean 2.88 Å"}, "guest_to_neighbours_A": {"Si": [2.39, 2.39, 2.39], "C": [3.04, 3.04, 3.04]}, "largest_move_of_the_host_A": 0.17, "guest_Bader_charge_e": -1.01, "guest_Hirshfeld_moment_muB": 0.05, "change_in_work_function_eV": 0.06, "segregation_energy_eV": -2.12}, "PBEsol": {"guest_Hirshfeld_moment_muB": 0.06}, "RPBE": {"guest_Hirshfeld_moment_muB": 0.04}, "change_in_work_of_separation_eV_per_guest": {"r²SCAN": -0.01, "PBEsol": -0.23, "RPBE": -0.28}, "at_this_coverage": {"r²SCAN": {"J_m2": 0.0, "percent_of_the_clean_work": -0.1}}, "agreement": "In PBEsol and RPBE it lowers the work of separation of the interface. In r²SCAN the value is within 0.05 eV of zero. They span 0.27 eV, or 96% of the largest."}, "notes_on_the_results": {"doubts": ["In r²SCAN, PBEsol and RPBE, on the faces, the cell without the guest is magnetic, and the guest can change its moments.", "The clean Al3Sc parts more easily within itself, so this isn't where the joint would break, and its own atoms may also gain by staying on the other face."]}}, "structure": {"about": "The lowest form at the interface, relaxed in r²SCAN, in Å, from the guest outwards. The interface is normal to z.", "cell": [[11.558, 0.0, 0.0], [-5.779, 10.01, 0.0], [-5.779, 3.337, 24.418]], "atoms": "P 0.00 0.00 0.00; Si -0.01 0.00 2.22; Al 1.36 -2.14 -0.42; Al 1.16 2.25 -0.42; Al -2.54 -0.12 -0.42; Al 2.96 0.17 -0.38; Al -1.65 2.48 -0.38; Al -1.35 -2.67 -0.38; Al -0.08 1.61 -2.74; Al 1.42 -0.75 -2.74; Al -1.37 -0.88 -2.74; C 1.34 1.28 2.76; C 0.43 -1.81 2.76; C -1.79 0.53 2.76; Si 3.09 0.72 2.09; Si -0.93 -3.04 2.09; Si -2.18 2.32 2.09; Si 0.92 3.06 2.07; Si 2.18 -2.33 2.07; Si -3.12 -0.73 2.07; Sc 2.88 1.73 -2.79; Sc 0.05 -3.37 -2.79; Sc -2.95 1.63 -2.79; C 3.51 -1.07 2.73; C -0.85 3.58 2.73; C -2.69 -2.52 2.73; Al 4.40 -2.33 -0.37; Si 1.33 1.29 4.64; Si 0.44 -1.81 4.64; Si -1.79 0.51 4.64; Al -4.38 2.58 -0.39; Al 1.36 4.12 -2.70; Al 2.88 -3.26 -2.71; Al -4.27 -0.88 -2.70; Al 4.38 -0.78 -2.69; Al -1.53 4.19 -2.70; Al -2.88 -3.41 -2.69; Al 1.43 0.84 -5.13; Al 0.00 -1.68 -5.13; Al -1.46 0.82 -5.13; Sc 2.72 4.77 -0.26; Sc 2.76 -4.75 -0.26; Sc -5.50 -0.02 -0.26; C 1.77 -0.51 5.23; C -0.45 1.79 5.23; C -1.34 -1.28 5.23; C 2.24 4.40 2.62; C 2.68 -4.14 2.62; C -4.00 2.82 2.71; C -4.94 -0.26 2.62; Si 5.25 -1.59 2.06; Si 3.53 -1.04 4.61; Si -0.88 3.58 4.61; Si -2.68 -2.54 4.61; Si -5.35 1.58 2.07; Sc 2.90 -1.65 -5.10; Sc -0.04 3.34 -5.09; Sc -2.89 -1.70 -5.09; C 2.66 2.59 5.21; C 0.90 -3.61 5.21; C -3.58 1.02 5.21; Al -5.77 1.65 -2.70; Al -4.34 4.19 -2.70; Si 2.23 4.38 4.57; Si 2.67 -4.13 4.57; Si -4.01 2.82 4.60; Si -4.92 -0.26 4.57; Si -4.48 4.60 2.07; Al 2.86 3.34 -5.12; Al 1.45 -4.16 -5.12; Al -4.34 0.81 -5.11; Al 4.33 0.84 -5.12; Al -2.91 3.34 -5.12; Al -1.45 -4.18 -5.12; Si 4.52 -4.66 2.06; C -2.67 4.09 5.20; C 3.99 -2.84 5.19; C 0.45 4.88 5.19; C -4.46 -2.04 5.19; C 5.77 -3.34 2.71; Sc 5.77 -3.34 -2.73; Si 1.77 -0.51 7.12; Si -0.46 1.79 7.12; Si -1.33 -1.28 7.12; Sc -0.01 0.00 -7.51; Al 5.58 -5.03 -0.37; Al -7.15 2.49 -0.39; Al -5.84 4.93 -0.39; C -0.01 0.00 7.74; Al 7.33 -2.66 -0.37; Al 4.32 -4.16 -5.10; C -7.13 2.04 2.70; Al 5.78 -1.67 -5.10; Al 1.44 2.49 -7.48; Si 2.65 2.58 7.11; Al 1.43 -2.51 -7.48; Si 0.90 -3.59 7.11; Al -2.89 0.01 -7.48; Si -3.57 1.01 7.11; Al 2.89 -0.02 -7.49; Al -1.47 -2.50 -7.49; Al -1.44 2.51 -7.49; Si 5.77 -3.34 4.60; C 2.22 -2.29 7.70; C 0.86 3.07 7.70; C -3.11 -0.78 7.70; C 3.10 0.79 7.71; C -0.87 -3.08 7.71; C -2.24 2.29 7.71; Sc -5.79 3.33 -5.06; C -5.79 3.34 5.21; C -6.69 0.26 5.20; C -6.24 5.14 2.70; Si 4.00 -2.82 7.09; Si 0.44 4.88 7.09; Si -4.45 -2.06 7.09; Si -2.68 4.11 7.10; Si 7.55 -3.76 2.06; Si -7.53 3.83 2.07; Si -7.13 2.06 4.60; Al -7.26 4.16 -2.70; Al 4.34 2.49 -7.47; Al 4.32 -2.50 -7.48; Al -0.02 -5.01 -7.47; Al -4.34 2.51 -7.47; Si -6.23 5.14 4.60; Sc 2.89 -4.99 -7.51; C 5.33 -1.53 7.68; Sc 5.78 -0.01 -7.51; C -1.35 5.39 7.68; C -4.00 -3.86 7.68; C -5.34 1.54 7.73; Si -0.01 0.00 9.64; Si -6.67 0.26 7.10; Si -5.79 3.34 7.11; Al 7.21 -4.18 -5.11; Al 1.46 -0.88 -9.82; Al 0.02 1.71 -9.82; Al -1.50 -0.83 -9.82; C -4.46 4.62 7.73; Si 2.24 -2.29 9.60; Si 0.85 3.09 9.60; Si -3.11 -0.80 9.60; Si 3.14 0.74 9.60; Si -0.93 -3.09 9.60; Si -2.22 2.35 9.60; Sc 2.93 1.59 -9.88; Sc -0.10 -3.34 -9.88; Sc -2.85 1.75 -9.88; C 1.29 1.30 10.29; C 0.47 -1.77 10.29; C -1.78 0.47 10.29; Al 7.22 -2.50 -7.48; Al 5.77 -5.01 -7.48; Al 2.85 -3.33 -9.89; Al 4.34 -0.89 -9.88; C 3.59 -1.01 10.18; C -0.93 3.62 10.18; C -2.68 -2.61 10.18; C -8.00 5.66 5.20; Si -1.34 5.43 9.59; Si -5.31 1.52 9.63; C -4.84 -0.28 10.17; C -3.99 2.87 10.29; C -7.56 3.85 7.73; Al 1.41 -5.80 -9.82; Si -6.19 -1.56 9.59; Al 5.82 1.67 -9.82; Si -4.46 4.65 9.63; Sc 5.77 -3.34 -9.84; Si -8.01 5.64 7.10; C 5.77 -3.34 10.11; C -3.13 5.96 10.17; Al 1.43 0.62 -12.13; Al -0.19 -1.56 -12.13; Al -1.27 0.93 -12.13; Al 4.36 -5.80 -9.88; Al 7.24 -0.81 -9.89; Al 1.32 -0.95 12.19; Al 0.15 1.62 12.19; Al -1.49 -0.68 12.19; Sc 8.64 -5.01 -7.51; C -7.09 2.01 10.29; Sc -2.98 1.63 12.20; Si -7.59 3.83 9.63; Al 4.07 -0.98 12.20; Al -1.19 4.02 12.20; Al -2.90 -3.04 12.20; Al -4.60 -0.73 12.17; C -6.28 5.13 10.29; Al 8.61 -3.33 -9.88; Al 7.22 -5.87 -9.89; Sc -5.79 3.34 -12.11; Al -2.86 6.39 12.17; C -9.39 4.32 10.17; Sc -5.71 6.62 12.20; Si -9.82 6.13 9.59; Sc -8.67 1.75 12.20; Al 10.08 -5.89 -9.82; Al -9.90 4.34 12.17"}, "run_times": ["relaxations with the learned potential PET-MAD, which propose the guest's sites, 3 runs (108 to 200 atoms): 86 to 191 s each on 16 vCPUs (AMD EPYC).", "r²SCAN relaxation, 9 runs (108 to 200 atoms): 45 to 293 s each on 8 vCPUs (AMD EPYC, AMD EPYC 9755, Intel Xeon).", "r²SCAN single point, with a search for lower electronic states, in the DFT code, 2 runs (108 atoms): 245 to 267 s each on 8 vCPUs (AMD EPYC).", "PBEsol stresses of the perfect crystal, for its lattice, in the DFT code (4 atoms): 5 s on 16 vCPUs (AMD EPYC).", "PBEsol single point, with a search for lower electronic states, in the DFT code, 2 runs (108 atoms): 123 to 128 s each on 8 vCPUs (AMD EPYC, AMD EPYC 9755).", "RPBE stresses of the perfect crystal, for its lattice, in the DFT code (4 atoms): 5 s on 16 vCPUs (AMD EPYC).", "RPBE single point, with a search for lower electronic states, in the DFT code, 2 runs (108 atoms): 108 to 161 s each on 8 vCPUs (AMD EPYC, AMD EPYC 9755).", "r²SCAN single point, with a search for lower electronic states, in the DFT code, 3 runs (200 atoms): 25 to 62 s each on one H200.", "r²SCAN single point, with a search for lower electronic states, in the DFT code, 4 runs (200 atoms): 373 to 889 s each on 16 vCPUs (AMD EPYC, Intel Xeon, Intel Xeon 6975P-C).", "PBEsol single point, with a search for lower electronic states, in the DFT code (200 atoms): 269 s on 16 vCPUs (Intel Xeon 6975P-C).", "PBEsol single point, with a search for lower electronic states, in the DFT code, 2 runs (200 atoms): 20 s each on one H200.", "RPBE single point, with a search for lower electronic states, in the DFT code (200 atoms): 337 s on 16 vCPUs (AMD EPYC 9755).", "RPBE single point, with a search for lower electronic states, in the DFT code, 2 runs (200 atoms): 20 to 24 s each on one H200.", "r²SCAN relaxation, in which at least one calculation stopped for want of memory, 11 runs: 311 to 811 s each on 8 vCPUs (AMD EPYC, AMD EPYC 9755, Intel Xeon).", "r²SCAN relaxation, 2 runs (200 atoms): 13 to 16 s each on one H200.", "r²SCAN relaxation, 5 runs (200 atoms): 314 to 702 s each on 16 vCPUs (AMD EPYC, Intel Xeon).", "r²SCAN relaxation, 4 runs (200 atoms): 14 to 21 s each on one H100.", "r²SCAN single point, with a search for lower electronic states, in the DFT code, 4 runs (200 atoms): 27 to 61 s each on one H100.", "PBEsol single point, with a search for lower electronic states, in the DFT code, 2 runs (200 atoms): 22 to 50 s each on one H100.", "RPBE single point, with a search for lower electronic states, in the DFT code, 2 runs (200 atoms): 21 to 60 s each on one H100."]}